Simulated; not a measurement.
{"formula": "CsRbOs2O8", "space_group": "C2/m", "property": "refractive index and optical absorption", "method": {"name": "r²SCAN+rVV10 by independent particles, moved to HSE06's gap, without excitons, local fields, phonons or spin–orbit coupling", "program": "dft", "known_error": "We have no test on magnets, and in our tests on 54 other crystals with direct gaps over 1.2 eV, it missed the refractive index measured below the gap by 3% on average."}, "notes": ["Spin–orbit coupling, which is left out, may change the gap and this spectrum.", "The onsets share the error of HSE06's gap. In our one test on a magnet of a 4d or 5d metal HSE06's gap was about 2 eV wider than the measured one, and in 44 magnetic insulators of 3d metals it missed by 0.7 eV on average.", "Coordinates of k are in the reciprocal axes of the conventional cell.", "The remaining notes are on the crystal's structure and ground state.", "Without a U, the gap in r²SCAN+rVV10 of a compound with moments on an open d shell can be several times too narrow.", "The magnetic orders were compared without spin–orbit coupling, which is strong on Os, and can change which is lowest.", "r²SCAN+rVV10 can choose the wrong magnetic order, or give one to a crystal that really has none."], "caution": "Some of these results are doubtful; see the notes after them.", "structure": {"cell": {"a": 10.835, "b": 6.119, "c": 8.903, "beta": 90.16}, "sites": [["Cs", "2a", 0, 0, 0], ["Rb", "2c", 0, 0, 0.5], ["Os", "4i", 0.3282, 0, 0.7963], ["O", "4i", 0.1756, 0, 0.7346], ["O", "4i", 0.3217, 0, 0.9918], ["O", "8j", 0.0918, 0.2732, 0.2704]], "relaxed_in": "r²SCAN+rVV10", "starting_structure": "a calculated one from the Alexandria database"}, "values": {"refractive_index_at_long_wavelengths": 1.77, "electronic_permittivity": 3.12, "refractive_index_at_589_nm": 1.63, "refractive_index_at_589_nm_by_polarisation": {"at 12° from a": 1.56, "along b": 1.65, "at 12° from c": 1.69}, "birefringence_at_long_wavelengths": 0.052, "birefringence_at_589_nm": 0.134, "abbe_number": null, "onset_of_direct_absorption_at_1_per_μm_eV": 1.51, "onset_above_band_gap_eV": 0.01, "onset_of_direct_absorption_at_10_per_μm_eV": 5.21, "direct_absorption_at_589_nm_per_μm": 0, "efficiency_of_an_ideal_solar_cell_0.5_μm_thick_by_direct_absorption_percent": 13.5}, "ground_state": {"method": "r²SCAN+rVV10", "program": "dft", "energy_above_hull_meV_per_atom": 85, "magnetic_order": "ferromagnetic", "kind_of_order_is_decided_in_this_method": false}, "notes_on_the_results": {"notes": ["Every transition is moved up by 1.32 eV, which makes the least direct gap 1.50 eV, as in HSE06. That is also its band gap.", "The transition across r²SCAN+rVV10's least direct gap, at the zone-boundary point k = (1, 0, 0), is forbidden or nearly so: its Kane energy 2|p|²/m is under 0.01 eV. No transition at that point up to 3.0 eV higher has a mean Kane energy of 1 eV.", "Some polarisation reaches 1 per μm at 1.50 eV, and at 1.59 eV all of them do, a spread of 0.09 eV. The first polarisation lies along b and the last at 20° from c, 90° apart.", "Up to 8 eV, the mean ε₂, smoothed by 0.1 eV, has 5 peaks, of which the lowest in energy and the most prominent are 1.5 at 1.7 eV, 0.62 at 3.9 eV, 4.5 at 5.5 eV and 3.3 at 7.8 eV.", "The mean index rises by 0.3901 from 656 to 486 nm, for an Abbe number of 1.6, which doesn't count, since the crystal absorbs at or near those wavelengths.", "Sunlight (AM1.5G) offers 29.1 mA/cm² above the band gap of 1.50 eV, of which a film 500 nm thick on a mirror, with no reflection at its front, absorbs 12.5. With only the radiative loss of a perfect absorber with that gap, a film's efficiency would be 13.5%. That is as uncertain as the absorption near the edge.", "The shift exceeds the gap that it corrects, so the strength of the absorption near the edge is uncertain. Where that absorption is strong, the index is uncertain too, even at long wavelengths. In a magnet one shift for all transitions is crude, and those within an ion's own shell, which colour many such crystals, are missing. If p, d or f levels of Os form a band edge, spin–orbit coupling mixes them, which can brighten a weak or forbidden transition, though not one that parity forbids, and can shrink the spread between polarisations.", "HSE06 can hold up moments and open a false gap in a compound of a 4d or 5d metal that is really a metal, as many ruthenates and molybdates are.", "The remaining notes are on the crystal's structure and ground state.", "The crystal's relaxation began in space group P-3m1 with 12 atoms in the primitive cell, and didn't keep that symmetry.", "The magnetic order is undecided, since the lowest states are too close to rank with confidence."]}, "run_times": {"this_property": ["HSE06 single point with band energies (12 atoms, 30 k-points, bands at 4 k-points, spin-polarised): 30 s on 16 vCPUs (AMD EPYC).", "r²SCAN+rVV10 single point with independent-particle optics (12 atoms, 144 k-points, 72-point k-mesh for the optics, 115 bands, k·p interpolation between the k-points, spin-polarised): 33 s on 16 vCPUs (Intel Xeon).", "r²SCAN+rVV10 single point with independent-particle optics (12 atoms, 144 k-points, 1 k-point for the optics, 26 empty bands, spin-polarised): 52 s on 16 vCPUs (Intel Xeon).", "Together these used 31 vCPU-minutes."]}}